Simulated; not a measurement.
{"formula": "Pt2S3", "space_group": "R-3m", "property": "band gap", "method": {"name": "HSE06, without phonons or spin–orbit coupling, but for the values that name the coupling", "program": "dft", "known_error": "In our tests HSE06 closed several narrow gaps, of up to 0.3 eV, and an optical one of 0.75 eV. A zero can also be false where the real crystal has a lower symmetry."}, "notes": ["The calculation keeps the crystal's symmetry, so it could miss a gap that needs orbitals or charges to order, or atoms to pair."], "values": {"band_gap_eV": 0.0, "band_gap_with_spin_orbit_eV": 0.0}, "structure": {"cell": {"a": 3.572, "c": 48.858}, "sites": [["Pt", "6c", 0, 0, 0.0514], ["Pt", "6c", 0, 0, 0.149], ["S", "6c", 0, 0, 0.257], ["S", "6c", 0, 0, 0.36], ["S", "6c", 0, 0, 0.4611]], "relaxed_in": "r²SCAN+rVV10", "starting_structure": "a calculated one from the Open Quantum Materials Database"}, "ground_state": {"method": "r²SCAN+rVV10", "program": "dft", "energy_above_hull_meV_per_atom": 77, "band_gap_eV": 0.0, "band_gap_with_spin_orbit_eV": 0.0, "magnetic_order": "none"}, "notes_on_the_results": {"notes": ["When HSE06 is made self-consistent with spin–orbit coupling, there is still no gap."]}, "run_times": {"this_property": ["HSE06 single point with band energies (10 atoms, 100 k-points, bands at 8 k-points): 25 min on 16 vCPUs (Intel Xeon).", "HSE06 single point (10 atoms, 100 k-points): 12 min on 16 vCPUs (Intel Xeon).", "r²SCAN+SOC single point with band energies (10 atoms, 196 k-points, with a search for the band edges over many further k-points): 40 s on 16 vCPUs (AMD EPYC).", "HSE06+SOC single point with band energies (10 atoms, 100 k-points, bands at 3 k-points): 2.0 min on 32 vCPUs (AMD EPYC).", "r²SCAN single point, 2 runs (10 atoms): 5 s (64 k-points) and 11 s (484 k-points) on 4 vCPUs (AMD EPYC).", "r²SCAN single point with band energies (10 atoms, 242 k-points, bands at 148 k-points): 10 s on 16 vCPUs (AMD EPYC).", "Together these used 11 vCPU-hours."]}}